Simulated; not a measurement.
{"formula": "Ca3Cu2O5", "space_group": "Immm", "property": "magnetic ordering temperature, exchange couplings and magnons", "method": {"name": "r²SCAN linear response, with a classical Monte Carlo", "program": "The DFT code and UppASD 6.0.2"}, "notes": ["The spins are turned slightly, with all the electrons free to relax, and the energy is mapped on E = −Σ J e·e over pairs of unit vectors, so a positive J favours parallel spins.", "The Curie–Weiss temperature is much rougher than an ordering temperature, and can have the wrong sign where couplings compete.", "A coupling's neighbours are the number of such pairs that an atom of its first site has, on average.", "With the same couplings, quantum spins S would have mean-field and Curie–Weiss temperatures (S + 1)/S times as large as these classical ones.", "The remaining notes are on the crystal's structure and ground state.", "r²SCAN can choose the wrong magnetic order, or give one to a crystal that really has none."], "caution": "Some of these results are doubtful; see the notes after them.", "structure": {"cell": {"a": 3.215, "b": 3.803, "c": 19.792}, "sites": [["Ca", "2a", 0, 0, 0], ["Ca", "4i", 0, 0, 0.1879], ["Cu", "4i", 0, 0, 0.4024], ["O", "2c", 0.5, 0.5, 0], ["O", "4i", 0, 0, 0.3046], ["O", "4j", 0.5, 0, 0.0962]], "relaxed_in": "r²SCAN", "starting_structure": "a calculated one, made by putting other elements into a structure from the Materials Project or the Crystallography Open Database and relaxing it with the learned potential PET-OMat"}, "values": {"neel_temperature_K": null, "mean_field_temperature_K": 472, "curie_weiss_temperature_K": -330, "model_keeps_the_order": true, "magnon_bandwidth_meV": 446, "fastest_magnon_speed_km_per_s": 220, "mean_spins_with_what_they_induce_μB": {"Cu": 0.61}, "chief_couplings": [{"pair": "Cu–Cu", "distance_Å": 3.21, "neighbours": 2, "spins": "opposed", "J_meV": -0.9}, {"pair": "Cu–Cu", "distance_Å": 3.8, "neighbours": 2, "spins": "opposed", "J_meV": -38.9}, {"pair": "Cu–Cu", "distance_Å": 3.86, "neighbours": 1, "spins": "opposed", "J_meV": -13.8}, {"pair": "Cu–Cu", "distance_Å": 5.42, "neighbours": 2, "spins": "parallel", "J_meV": 10.1}, {"pair": "Cu–Cu", "distance_Å": 6.53, "neighbours": 4, "spins": "half opposed", "J_meV": -0.05}, {"pair": "Cu–Cu", "distance_Å": 7.61, "neighbours": 2, "spins": "parallel", "J_meV": -1.5}, {"pair": "Cu–Cu", "distance_Å": 8.53, "neighbours": 2, "spins": "opposed", "J_meV": -5.6}]}, "ground_state": {"method": "r²SCAN", "program": "dft", "energy_above_hull_meV_per_atom": 4, "magnetic_order": "antiferromagnetic"}, "notes_on_the_results": {"notes": ["In this calculation it is an insulator.", "All of one atom's couplings add up to: Cu +122 meV. In such a sum each counts as positive where it favours this order. The model fades them out between 7 and 14 Å, and each sum is of the faded ones, though the chief couplings are given whole. In the model, parallel spins lie 104 meV per spin above this order, with the structure held.", "In the model this order is stable against every small turn, so no spiral, canting or other order lies lower.", "In a classical Monte Carlo (UppASD) it orders at 137 K, against 472 K in mean field. Its couplings of over a twentieth of the strongest join the spins only into chains. The Monte Carlo's figure then rests on what little holds the order together, and on the shape of the sample that was simulated, so it isn't given as a value. Whether and where the real crystal orders would also depend on quantum fluctuations and on the anisotropy, which is left out.", "The magnons are from linear spin-wave theory without anisotropy. The long waves' speed in the slowest direction couldn't be settled.", "The response is on a k-mesh of 108 points, with a smearing of 0.05 eV.", "On Cu, r²SCAN's magnons are probably too high, as Sr₂CuO₂Cl₂'s are by nearly half.", "The remaining notes are on the crystal's structure and ground state.", "Without a U, the gap in r²SCAN of a compound with moments on an open d shell can be several times too narrow."]}, "run_times": {"this_property": ["r²SCAN single point (20 atoms, 72 k-points, spin-polarised, light settings): 5 s on 16 vCPUs (AMD EPYC).", "r²SCAN single point with exchange couplings (20 atoms, 108 k-points, spin-polarised): 86 s on 16 vCPUs (Intel Xeon).", "UppASD, classical Heisenberg Monte Carlo temperature scan with the model's ground state and spin waves (4 spins and 410 couplings per cell, supercells of some thousands of spins): 2.3 min on 2 vCPUs (AMD EPYC).", "Together these used 29 vCPU-minutes."]}}